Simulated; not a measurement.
{"formula": "Ti5Zn4Ga", "space_group": "P4/mmm", "property": "Bader charges", "method": {"name": "r²SCAN, with Bader's analysis of the density", "program": "our DFT code", "known_error": "In our tests on over 100 crystals, our DFT code's and VASP's mean charges of an element differed by 0.01 e in the median, and by about 0.3 e at most, in perchlorates, where our DFT code's match a calculation with all the electrons."}, "notes": ["A Bader charge is not an oxidation state: in a salt it's usually smaller, and in an alloy it also counts how the atoms share the space.", "Our own script averages the atoms' charges, and gives any maximum of the density on a bond between two like atoms of a non-metal or metalloid to those atoms.", "The remaining notes are on the crystal's structure and ground state.", "r²SCAN can give a metal moments that are too large, or that the real one lacks, and can choose the wrong order."], "caution": "Some of these results are doubtful; see the notes after them.", "structure": {"cell": {"a": 2.807, "c": 19.54}, "sites": [["Ti", "1a", 0, 0, 0], ["Ti", "2g", 0, 0, 0.1992], ["Ti", "2g", 0, 0, 0.398], ["Zn", "2h", 0.5, 0.5, 0.0995], ["Zn", "2h", 0.5, 0.5, 0.2986], ["Ga", "1d", 0.5, 0.5, 0.5]], "relaxed_in": "r²SCAN", "starting_structure": "a calculated one from the Alexandria database"}, "values": {"mean_charges_e": null}, "ground_state": {"method": "r²SCAN", "program": "our DFT code", "energy_above_hull_meV_per_atom": 20, "magnetic_order": "ferrimagnetic", "kind_of_order_is_decided_in_this_method": false}, "notes_on_the_results": {"notes": ["A run for this analysis departs from the ground state's: a moment differs by 0.89 μB. So one of the two isn't converged, or they are in different states. For that reason its figures, which follow, don't count as the crystal's values.", "Bader charges, in e, as each element's mean: Ti +0.99, Zn −0.99 and Ga −0.97.", "The atoms' regions have mean volumes, in Å³, of: Ti 12.2, Zn 18.4 and Ga 19.4.", "The remaining notes are on the crystal's structure and ground state.", "The magnetic order is undecided, since the lowest states are too close to rank with confidence."]}, "run_times": {"this_property": ["Our DFT code, r²SCAN single point with Bader charges (10 atoms, 1,024 k-points, spin-polarised): 84 s on 16 vCPUs (AMD EPYC)."]}}